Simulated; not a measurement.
{"formula": "Sn2TeSe2", "space_group": "R-3m", "property": "relaxed structure and formation energy", "method": {"name": "r²SCAN+rVV10", "program": "dft", "known_error": "On layered crystals in our tests, it missed measured formation enthalpies by 0.08 eV per atom and volumes by 1.9% on average. Its competing phases and elements may have used any of our builds. Put on one zero, their energies agreed within 0.13 meV per atom in nine of ten, but about one magnetic run in fifty ended in another state."}, "notes": ["A learned potential took the relaxation's first steps, and DFT finished it. No distortion of lower symmetry was looked for, except any that an order of spins or orbitals brings, so the crystal may be unstable against one.", "The values with spin–orbit coupling rest on a further run, with no atom moved. All the others leave it out.", "The hull is built from a list of measured and predicted phases of these elements, in the same method. Most of those were relaxed by a learned potential and then loosely by DFT, which in a few left the potential's cell as it was.", "The states at the Fermi level are averaged over about 0.1 eV.", "The formation energy is relative to grey Sn, trigonal Te and trigonal Se.", "Our list of phases has no other structure of this formula, so none was compared."], "structure": {"cell": {"a": 4.073, "c": 28.935}, "sites": [["Sn", "6c", 0, 0, 0.4025], ["Te", "3a", 0, 0, 0], ["Se", "6c", 0, 0, 0.2135]], "relaxed_in": "r²SCAN+rVV10", "before_relaxation": {"source": "a calculated one from the Alexandria database", "space_group": "R-3m", "cell": {"a": 4.092, "c": 30.384}, "sites": [["Sn", "6c", 0, 0, 0.401], ["Te", "3a", 0, 0, 0], ["Se", "6c", 0, 0, 0.2163]]}}, "values": {"formation_energy_eV_per_atom": -0.331, "energy_above_hull_meV_per_atom": 53, "cohesive_energy_eV_per_atom": 3.3, "band_gap_eV": 0.0, "states_at_fermi_level_per_eV_per_atom": 0.45, "unenhanced_sommerfeld_coefficient_mJ_per_K2_per_mol_of_atoms": 1.06, "density_g_per_cm3": 6.27, "volume_Å3_per_atom": 27.72, "magnetic_order": "none", "formation_energy_with_spin_orbit_eV_per_atom": -0.325, "band_gap_with_spin_orbit_eV": 0.0, "states_at_fermi_level_with_spin_orbit_per_eV_per_atom": 0.44, "dimensions_of_bonding": 2, "is_polar": false, "nearest_neighbours_Å": {"Sn–Se": 2.77, "Sn–Te": 3.09}, "neighbours": {"Sn": "3 Se at 2.77 Å and 3 Te at 3.09 Å [SnSe₃Te₃ octahedron, angles 83 to 95°]", "Te": "6 Sn at 3.09 Å", "Se": "3 Sn at 2.77 Å"}, "lowest_mixture_of_other_formulas": [{"formula": "SnSe2", "space_group": "P-3m1", "share_of_atoms": 0.45, "formation_energy_eV_per_atom": -0.443, "structure_is_from": "the Materials Project"}, {"formula": "Sn3Te4", "space_group": "R-3m", "share_of_atoms": 0.35, "formation_energy_eV_per_atom": -0.252, "structure_is_from": "Alexandria"}, {"formula": "SnSe", "space_group": "Pnma", "share_of_atoms": 0.2, "formation_energy_eV_per_atom": -0.478, "structure_is_from": "the Materials Project"}], "energy_above_that_mixture_meV_per_atom": 53}, "notes_on_the_results": {"notes": ["Through its 3 Te and 3 Se, Sn shares edges with 9 Sn, and corners with 3 Sn (Sn–Te–Sn 180°).", "The strongest bonds, judged by their lengths, form layers, and the shortest contact between those is Se–Se at 3.59 Å.", "No moments survive from a start with parallel spins."]}, "run_times": {"relaxation_and_ground_state": ["The learned potential PET-MAD, first guess at the structure, which DFT may not use (5 atoms): 17 s on 4 vCPUs (AMD EPYC).", "r²SCAN+rVV10 single point, 3 runs (5 atoms): from 7 s (338 k-points, light settings) to 10 s (338 k-points, spin-polarised, light settings) on 4 vCPUs (AMD EPYC), summing to 26 s.", "r²SCAN+rVV10 relaxation, 2 runs (5 atoms, 7 steps): 9 s (338 k-points) and 12 s (722 k-points) on 16 vCPUs (AMD EPYC).", "r²SCAN+rVV10 single point with band energies (5 atoms, 392 k-points, bands at 208 k-points): 5 s on 16 vCPUs (AMD EPYC).", "r²SCAN+rVV10 single point with density of states (5 atoms, 144 k-points, 1,152-point k-mesh for the density of states): 8 s on 4 vCPUs (AMD EPYC).", "r²SCAN+rVV10+SOC single point with density of states (5 atoms, 144 k-points, 1,152-point k-mesh for the density of states): 12 s on 16 vCPUs (AMD EPYC).", "Together these used 14 vCPU-minutes."]}}